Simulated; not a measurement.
{"reaction": "Ti(nPr)(OMe)3 → TiH(OMe)3 + propene", "what": "β-Hydride elimination from nPr in trimethoxo(propyl)titanium, in the gas", "ligands": {"nPr": "propyl", "OMe": "methoxo"}, "about": "Each species is calculated as one uncharged molecule in vacuum, in its lowest form found, whatever its form in a real solid, liquid or vapour. Molecules are chosen to fill series, and some have never been made.", "series": ["β-Hydride elimination from nPr in M(nPr)(OMe)3, in the gas", "β-Hydride elimination from X in Ti(OMe)3X, in the gas", "β-Hydride elimination from nPr in Ti(nPr)Z3, in the gas"], "method": {"program": "The DFT code, in Gaussian basis sets, with all electrons and scalar relativity (X2C).", "structures": "Shapes, conformers and spins were searched with the learned potential OrbMol-v2. The lowest few of each spin were then relaxed in PBE0-D3(BJ), which also gave the harmonic vibrations. That used x2c-TZVPPall on C and H, and the energies' basis on other atoms.", "energies": "Single points on those structures, each with a search for lower electronic states, in x2c-TZVPPall (quadruple zeta from K on) with added diffuse functions, and with no counterpoise correction. Open shells are unrestricted, and so is a singlet where that lowers it. Each species has the spin that is lowest in ωB97M-V, which is the main method. ωB97M(2) is a double hybrid.", "CCSD(T)": "On restricted Hartree–Fock orbitals, in x2c-TZVPPall, plus MP2's change on going to x2c-QZVPPall with added diffuse functions. Hf to Hg instead have cc-pwCVTZ-PP and cc-pwCVQZ-PP, with core potentials. The valence is correlated, with any shells just under it, and the rest is frozen. It isn't extrapolated to a complete basis.", "thermal_terms": "An ideal gas at 1 bar, of rigid rotors with PBE0-D3(BJ)'s unscaled harmonic vibrations. The entropy of modes under about 100 cm⁻¹ is damped by Grimme's formula. Only one conformer counts, so entropies and free energies of floppy molecules are rough. All the methods share these terms, and the spin–orbit shift.", "charges_and_bond_orders": "Intrinsic charges and spin populations come from the DFT code's own form of intrinsic atomic orbitals, and bond orders are Wiberg–Mayer indices in similar orbitals.", "spin_orbit_coupling": "Only degenerate radicals' first-order lowering is counted, from their PBE0 orbitals, or for a free atom from the DFT code's built-in PBE atom."}, "check_against_measurements": "This kind of step is unchecked, as the check had no such case. On 16 measured enthalpies of reductive elimination (of H2, CH4, SiH4 or a halogen, mostly from groups 13 and 14), ωB97M-V is off by a mean of 11 kJ/mol (3.7%), and passes the marks that were set beforehand.", "check_of_the_search": "Of 139 random reactions that were searched again, with 2.5 times the effort and other random starts, 0 of 263 species and 2 of 32 saddles came out over 4 kJ/mol lower. The largest fall in a barrier was 41 kJ/mol (13%). The reaction enthalpies moved by a mean of 0.1 kJ/mol (0.04%). That leaves out 1 whose repeat hadn't ended.", "products_less_reactants": {"enthalpy_at_298_K_kJ_per_mol": {"ωB97M-V": 109.3, "PBE0-D3(BJ)": 124.2, "r²SCAN-D4": 119.6, "ωB97M(2)": 113.4, "CCSD(T)": 114.6}, "agreement": "The 5 values agree on its sign. They span 15 kJ/mol, or 14% of ωB97M-V's.", "its_parts_kJ_per_mol": {"ωB97M-V electronic energy": 124.9, "spin–orbit shift": 0.0, "PBE0-D3(BJ) zero-point energy": -15.8, "heating to 298 K": 0.2}, "PBE0-D3(BJ)_entropy_at_298_K_J_per_mol_K": 162, "ωB97M-V_Gibbs_energy_at_1_bar_kJ_per_mol": {"298 K": 61, "500 K": 26, "700 K": -10}, "D3(BJ)_dispersion's_part_of_PBE0's_value_kJ_per_mol": 12.9}, "barrier": {"path": "One step, in the reactant's spin, in which a hydrogen moves from the ligand's β carbon to the centre, through a four-membered ring. No other mechanism was searched, and one may be faster.", "search": "It's the lowest found in 40 tries with the learned potential OrbMol-v2, refined in PBE0-D3(BJ). Only the potential's own saddle, which lies close by, was followed downhill to both sides.", "check_against_measurements": "This reaction counts as unchecked, as the check had too few cases like it. A check on 9 measured activation energies (of β-hydride elimination from alkyls of B, Al and Ga, and of the decay of SiH4, Si2H6 and GeH4) missed its marks, as only 5 gave a saddle in PBE0. With ωB97M-V added for such saddles, 9 of the same cases give one, and ωB97M-V is off by a mean of 10 kJ/mol (6.3%), and most on Si2H6, whose saddle lies under its products. Its changes between like molecules are 83% off, and too few are clear for a verdict.", "from_the_separate_reactants_to_the_saddle_without_tunnelling": {"enthalpy_at_298_K_kJ_per_mol": {"ωB97M-V": 142.8, "PBE0-D3(BJ)": 144.2, "r²SCAN-D4": 134.7, "ωB97M(2)": 142.8, "CCSD(T)": 141.9}, "agreement": "The 5 values agree on its sign. They span 9 kJ/mol, or 7% of ωB97M-V's.", "its_parts_kJ_per_mol": {"ωB97M-V electronic energy": 155.9, "spin–orbit shift": 0.0, "PBE0-D3(BJ) zero-point energy": -10.1, "heating to 298 K": -3.0}, "PBE0-D3(BJ)_entropy_at_298_K_J_per_mol_K": -25, "ωB97M-V_Gibbs_energy_at_1_bar_kJ_per_mol": {"298 K": 150, "500 K": 152, "700 K": 154}, "D3(BJ)_dispersion's_part_of_PBE0's_value_kJ_per_mol": -5.3}, "saddle_in_PBE0-D3(BJ)": {"imaginary_wavenumber_cm⁻¹": 314, "breaking": [{"bond": "C–H", "length_Å": 1.785, "order": 0.23}, {"bond": "Ti–C", "length_Å": 2.403, "order": 0.32}], "forming": [{"bond": "Ti–H", "length_Å": 1.732, "order": 0.58}], "moving_hydrogen's_intrinsic_charge_e": -0.22, "centre's_intrinsic_charge_e": 1.38, "atoms_Å": "Ti 0.000 0.000 0.000; C 2.525 1.295 1.859; C 1.097 0.922 2.120; C 0.694 -0.375 2.270; H 3.044 1.379 2.818; H 2.610 2.249 1.339; H 3.027 0.528 1.269; H 0.512 1.558 0.557; H 0.477 1.704 2.545; H -0.247 -0.607 2.750; H 1.380 -1.189 2.075; C -2.432 -1.590 1.051; O -1.623 -0.609 0.502; H -2.439 -2.492 0.430; H -2.091 -1.875 2.055; H -3.461 -1.226 1.133; C 1.901 -1.552 -1.669; O 1.334 -1.133 -0.466; H 2.987 -1.413 -1.640; H 1.501 -0.986 -2.518; H 1.701 -2.615 -1.835; C -0.222 1.992 -2.344; O -0.294 0.861 -1.547; H 0.351 1.783 -3.255; H -1.225 2.316 -2.642; H 0.264 2.818 -1.814"}}, "rates": {"method": "Transition-state theory for this one path, with no tunnelling or recrossing. It's capped where the step or its reverse would outrun the collisions of hard spheres 5 Å across. It's the forward rate alone, in the high-pressure limit, so a small molecule at a reactor's pressure can be far slower, and a surface far faster. The rates aren't checked against measurements, and an error of 10 kJ/mol changes one 8-fold at 300 °C. The methods share their entropies, whose error can be tenfold too, and isn't in the spread.", "200 °C": {"log10_of_the_rate_per_s": {"ωB97M-V": -3.8, "PBE0-D3(BJ)": -4.0, "r²SCAN-D4": -2.9, "ωB97M(2)": -3.8, "CCSD(T)": -3.7}, "spread_across_methods_in_powers_of_ten": 1.0, "in_ωB97M-V": {"set_by": "the saddle", "ΔH_kJ_per_mol": 142, "log10_of_the_prefactor_of_exp(−ΔH/RT)_per_s": 11.9}}, "300 °C": {"log10_of_the_rate_per_s": {"ωB97M-V": -0.9, "PBE0-D3(BJ)": -1.0, "r²SCAN-D4": -0.1, "ωB97M(2)": -0.9, "CCSD(T)": -0.8}, "spread_across_methods_in_powers_of_ten": 0.9, "in_ωB97M-V": {"set_by": "the saddle", "ΔH_kJ_per_mol": 142, "log10_of_the_prefactor_of_exp(−ΔH/RT)_per_s": 12.1}}, "400 °C": {"log10_of_the_rate_per_s": {"ωB97M-V": 1.2, "PBE0-D3(BJ)": 1.1, "r²SCAN-D4": 1.8, "ωB97M(2)": 1.2, "CCSD(T)": 1.3}, "spread_across_methods_in_powers_of_ten": 0.7, "in_ωB97M-V": {"set_by": "the saddle", "ΔH_kJ_per_mol": 142, "log10_of_the_prefactor_of_exp(−ΔH/RT)_per_s": 12.2}}}, "species": [{"species": "Ti(nPr)(OMe)3", "name": "trimethoxo(propyl)titanium", "formula": "C6H16O3Ti", "spin": "singlet", "starts_relaxed": {"by the learned potential": 40, "by DFT, until clearly higher": 3}, "in_PBE0-D3(BJ)": {"bonds_to_the_centre": [{"ligand": "nPr", "count": 1, "distances_Å": {"Ti–C": 2.081}, "bond_order": 0.85, "relaxed_force_constant_N_per_m": 191, "ligand's_intrinsic_charge_e": -0.34}, {"ligand": "OMe", "count": 3, "distances_Å": {"Ti–O": 1.782}, "bond_order": 1.0, "relaxed_force_constant_N_per_m": 369, "ligand's_intrinsic_charge_e": -0.36}], "angles_degrees": {"C–Ti–O": [105], "O–Ti–O": [114]}, "centre's_charge_e": {"intrinsic": 1.44, "Bader": 2.19}, "dipole_moment_D": 1.79, "highest_filled_level_eV": -6.71, "orbital_gap_eV": 6.23, "zero_point_energy_kJ_per_mol": 570.6, "entropy_at_298_K_J_per_mol_K": 557, "strongest_harmonic_infrared_bands_[cm⁻¹,km/mol]": [[651, 142], [660, 143], [1205, 1226], [1241, 197], [3009, 328]], "atoms_Å": "Ti 0.000 0.000 0.000; C 4.083 1.736 -0.163; C 2.886 0.900 0.272; C 1.638 1.154 -0.560; H 3.859 2.803 -0.088; H 4.345 1.527 -1.203; H 4.964 1.533 0.453; H 3.153 -0.161 0.221; H 2.672 1.105 1.326; H 1.823 0.943 -1.622; H 1.326 2.203 -0.492; C -2.540 1.054 -1.418; O -1.312 0.488 -1.102; H -3.012 1.497 -0.534; H -3.215 0.296 -1.828; H -2.411 1.839 -2.169; C 0.521 -2.936 -0.825; O 0.538 -1.684 -0.225; H -0.197 -2.971 -1.651; H 0.247 -3.705 -0.095; H 1.513 -3.177 -1.219; C -0.297 0.189 3.071; O -0.293 0.431 1.704; H -1.305 0.315 3.478; H 0.368 0.893 3.580; H 0.042 -0.828 3.295"}}, {"species": "TiH(OMe)3", "name": "hydridotrimethoxotitanium", "formula": "C3H10O3Ti", "spin": "singlet", "starts_relaxed": {"by the learned potential": 32, "by DFT, until clearly higher": 1}, "in_PBE0-D3(BJ)": {"bonds_to_the_centre": [{"ligand": "H", "count": 1, "distances_Å": {"Ti–H": 1.7}, "bond_order": 0.84, "relaxed_force_constant_N_per_m": 171, "ligand's_intrinsic_charge_e": -0.31}, {"ligand": "OMe", "count": 3, "distances_Å": {"Ti–O": 1.771}, "bond_order": 1.03, "relaxed_force_constant_N_per_m": 388, "ligand's_intrinsic_charge_e": -0.34}], "angles_degrees": {"H–Ti–O": [105], "O–Ti–O": [114]}, "centre's_charge_e": {"intrinsic": 1.35, "Bader": 2.19}, "dipole_moment_D": 2.7, "highest_filled_level_eV": -7.74, "orbital_gap_eV": 7.01, "zero_point_energy_kJ_per_mol": 345.5, "entropy_at_298_K_J_per_mol_K": 454, "strongest_harmonic_infrared_bands_[cm⁻¹,km/mol]": [[696, 357], [1208, 1349], [1744, 318], [3015, 270], [3088, 175]], "atoms_Å": "Ti 0.000 0.000 0.000; H -0.875 -1.439 -0.230; C 0.208 0.537 3.047; O -0.182 0.360 1.725; H 0.088 1.584 3.340; H 1.255 0.252 3.191; H -0.414 -0.078 3.703; C -1.522 2.304 -1.411; O -0.788 1.175 -1.065; H -0.889 3.020 -1.943; H -2.351 2.022 -2.066; H -1.933 2.793 -0.522; C 2.817 -0.372 -1.242; O 1.656 -0.406 -0.479; H 2.678 0.231 -2.144; H 3.640 0.053 -0.660; H 3.095 -1.387 -1.541"}}, {"species": "propene", "name": "propene", "formula": "C3H6", "smiles": "C=CC", "spin": "singlet"}], "run_times": ["search over shapes, conformers and spins, with the learned potential OrbMol-v2, 3 runs (9 to 26 atoms): 18 to 279 s each on 4 vCPUs (AMD EPYC).", "PBE0-D3(BJ) relaxations and vibrations, in the DFT code (26 atoms): 442 s on 16 vCPUs (AMD EPYC).", "single points in four functionals, with PBE0's charges and bond orders, in the DFT code, 2 runs (26 atoms): 127 to 141 s each on 16 vCPUs (AMD EPYC).", "PBE0-D3(BJ) relaxations and vibrations, in the DFT code (17 atoms): 99 s on 8 vCPUs (AMD EPYC).", "single points in four functionals, with PBE0's charges and bond orders, in the DFT code (17 atoms): 61 s on 8 vCPUs (AMD EPYC).", "PBE0-D3(BJ) relaxations and vibrations, in the DFT code (9 atoms): 12 s on 4 vCPUs (AMD EPYC).", "single points in four functionals, with PBE0's charges and bond orders, in the DFT code (9 atoms): 27 s on 4 vCPUs (AMD EPYC).", "CCSD(T) in a triple-zeta basis, and MP2 in a quadruple-zeta one, in the DFT code, 2 runs (26 atoms): 32 to 35 s each on one H200.", "CCSD(T) in a triple-zeta basis, and MP2 in a quadruple-zeta one, in the DFT code (17 atoms): 211 s on 16 vCPUs (AMD EPYC).", "CCSD(T) in a triple-zeta basis, and MP2 in a quadruple-zeta one, in the DFT code (9 atoms): 7 s on 8 vCPUs (AMD EPYC).", "search for the saddle point, with the learned potential OrbMol-v2 (26 atoms): 1,334 s on 4 vCPUs (AMD EPYC).", "PBE0-D3(BJ) saddle search and vibrations, in the DFT code (26 atoms): 133 s on 16 vCPUs (AMD EPYC)."]}